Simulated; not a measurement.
{"formula": "Ti3O5(OH)2", "space_group": "C2/m", "property": "the band gap in LAK, TASK, mTASK or HLE17, semilocal stand-ins for a hybrid", "method": {"name": "a meta-GGA made for gaps, starting from the crystal as relaxed in r²SCAN+rVV10", "program": "VASP 6.6.1", "settings": {"functional": "TASK"}, "run_in": "TASK", "in_general": "Each meta-GGA is self-consistent on the ground state's structure and magnetic order, without spin–orbit coupling. Against measured gaps, our mean signed errors for s–p semiconductors and for insulators over 4.5 eV were: TASK +0.1 and −0.5 eV, mTASK +0.4 and +0.5, LAK −0.2 and −2.4, HLE17 −0.3 and −1.7, and r²SCAN −0.6 and −2.5. All were low for oxides with empty d shells, and TASK averaged −0.7 in oxides and fluorides. VASP gives the levels, and our own scripts find the band edges. Any check in GPAW calls Libxc through a wrapper of our own for LAK and HLE17, and makes some of its PAW files afresh."}, "values": {"band_gap_in_TASK_in_eV": 3.9, "excess_of_the_least_direct_gap_over_the_band_gap_in_TASK_in_eV": 0.05}, "structure": {"cell": {"a": 15.793, "b": 3.724, "c": 9.412, "beta": 98.29}, "sites": [["Ti", "4i", 0.1229, 0, 0.349], ["Ti", "4i", 0.1736, 0, 0.0172], ["Ti", "4i", 0.2286, 0, 0.7162], ["O", "4i", 0.0131, 0, 0.3581], ["O", "4i", 0.0779, 0, 0.1165], ["O", "4i", 0.133, 0, 0.8322], ["O", "4i", 0.1695, 0, 0.545], ["O", "4i", 0.2393, 0, 0.244], ["O", "4i", 0.2936, 0, 0.9545], ["O", "4i", 0.3467, 0, 0.6699], ["H", "4i", 0.0163, 0, 0.104], ["H", "4i", 0.044, 0, 0.6983]], "relaxed_in": "r²SCAN+rVV10", "starting_structure": "a calculated one from the Materials Project"}, "notes_on_the_results": {"notes": ["Band gap in TASK, by VASP, on the structure that r²SCAN+rVV10 gave: 3.90 eV, indirect, from a point near k = (0.12, 0.14, 0.16) to the zone-boundary point k = (1, 0, 0). The least direct gap is 3.95 eV, at a point near k = (0.13, 0, 0.2). Here k is in the reciprocal axes of the conventional cell.", "Band gap in r²SCAN+rVV10 itself, by our DFT code in the ground state: 3.54 eV, indirect, from a point near k = (0.22, 0.13, 0.2) to the zone-boundary point k = (1, 0, 0)."]}, "run_times": {"this_calculation": ["VASP, TASK ground state and band-edge search (24 atoms, 36 k-points): 20 min on 16 vCPUs (AMD EPYC)."]}}